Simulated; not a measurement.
{"formula": "Au2GeBi", "space_group": "Pmmn", "property": "Bader charges", "method": {"name": "r²SCAN, with Bader's analysis of the density", "program": "our DFT code", "known_error": "In our tests on over 100 crystals, our DFT code's and VASP's mean charges of an element differed by 0.01 e in the median, and by about 0.3 e at most, in perchlorates, where our DFT code's match a calculation with all the electrons."}, "notes": ["A Bader charge is not an oxidation state: in a salt it's usually smaller, and in an alloy it also counts how the atoms share the space.", "Our own script averages the atoms' charges, and gives any maximum of the density on a bond between two like atoms of a non-metal or metalloid to those atoms.", "Electrons between the atoms, as in an electride, count as an atom's unless the density has a maximum there.", "The values leave out spin–orbit coupling."], "values": {"mean_charges_e": {"Au": -0.48, "Ge": 0.48, "Bi": 0.48}, "mean_basin_volumes_Å3": {"Au": 22.7, "Ge": 17.5, "Bi": 27.3}}, "structure": {"origin_choice": 2, "cell": {"a": 4.225, "b": 5.582, "c": 7.643}, "sites": [["Au", "4e", 0.25, 0.5015, 0.211], ["Ge", "2a", 0.25, 0.25, 0.9134], ["Bi", "2b", 0.25, 0.75, 0.5791]], "relaxed_in": "r²SCAN", "starting_structure": "a calculated one from the Alexandria database"}, "ground_state": {"method": "r²SCAN", "program": "our DFT code", "energy_above_hull_meV_per_atom": 60, "magnetic_order": "none"}, "run_times": {"this_property": ["Our DFT code, r²SCAN single point with Bader charges (8 atoms, 490 k-points): 32 s on 4 vCPUs (AMD EPYC)."]}}